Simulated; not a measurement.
{"formula": "Cs3KTc2O8", "space_group": "C2/m", "property": "refractive index and optical absorption", "method": {"name": "r²SCAN by independent particles, moved to HSE06's gap, without excitons, local fields, phonons or spin–orbit coupling", "program": "dft", "known_error": "We have no test on magnets, and in our tests on 54 other crystals with direct gaps over 1.2 eV, it missed the refractive index measured below the gap by 3% on average."}, "notes": ["The onsets share the error of HSE06's gap. In our one test on a magnet of a 4d or 5d metal HSE06's gap was about 2 eV wider than the measured one, and in 44 magnetic insulators of 3d metals it missed by 0.7 eV on average.", "Coordinates of k are in the reciprocal axes of the conventional cell.", "The remaining notes are on the crystal's structure and ground state.", "r²SCAN can choose the wrong magnetic order, or give one to a crystal that really has none."], "caution": "Some of these results are doubtful; see the notes after them.", "values": {"refractive_index_at_long_wavelengths": 1.84, "electronic_permittivity": 3.4, "refractive_index_at_589_nm": 1.59, "refractive_index_at_589_nm_by_polarisation": {"at 7° from a": 1.38, "along b": 1.65, "nearly perpendicular to the ab plane": 1.71}, "birefringence_at_long_wavelengths": 0.026, "birefringence_at_589_nm": 0.324, "abbe_number": null, "onset_of_direct_absorption_at_1_per_μm_eV": 1.65, "onset_above_band_gap_eV": 0.09, "onset_of_direct_absorption_at_10_per_μm_eV": 1.91, "direct_absorption_at_589_nm_per_μm": 0.061, "efficiency_of_an_ideal_solar_cell_0.5_μm_thick_by_direct_absorption_percent": 13.9}, "structure": {"cell": {"a": 11.128, "b": 6.459, "c": 8.382, "beta": 90.25}, "sites": [["Cs", "2a", 0, 0, 0], ["Cs", "4i", 0.3335, 0, 0.3388], ["K", "2c", 0, 0, 0.5], ["Tc", "4i", 0.3327, 0, 0.7852], ["O", "4i", 0.1828, 0, 0.7098], ["O", "4i", 0.3227, 0, 0.9929], ["O", "8j", 0.0915, 0.2823, 0.2956]], "relaxed_in": "r²SCAN", "starting_structure": "a calculated one from the Alexandria database"}, "ground_state": {"method": "r²SCAN", "program": "dft", "energy_above_hull_meV_per_atom": 0, "magnetic_order": "ferromagnetic", "kind_of_order_is_decided_in_this_method": false}, "notes_on_the_results": {"notes": ["Every transition is moved up by 1.40 eV, which makes the least direct gap 1.56 eV, as in HSE06. That is also its band gap.", "The transition across r²SCAN's least direct gap, at the zone-boundary point k = (1, 0, 0), is forbidden or nearly so: its Kane energy 2|p|²/m is under 0.01 eV. No transition at that point up to 3.0 eV higher has a mean Kane energy of 1 eV.", "Some polarisation reaches 1 per μm at 1.61 eV, and at 1.73 eV all of them do, a spread of 0.11 eV. The first polarisation lies along b and the last at 29° from c, 90° apart.", "Up to 9 eV, the mean ε₂, smoothed by 0.1 eV, has 5 peaks, of which the lowest in energy and the most prominent are 1.4 at 1.9 eV, 3.1 at 5.5 eV, 3.7 at 6.3 eV and 3.6 at 7.8 eV.", "Light of 589 nm lies above the direct gap, so the index there is the real part of a complex one, which we haven't tested and which can change fast with the wavelength. The mean index doesn't rise from 656 nm to 486, where it is 1.91 and 1.80, so it has no Abbe number.", "Sunlight (AM1.5G) offers 26.9 mA/cm² above the band gap of 1.56 eV, of which a film 500 nm thick on a mirror, with no reflection at its front, absorbs 12.2. With only the radiative loss of a perfect absorber with that gap, a film's efficiency would be 13.9%. That is as uncertain as the absorption near the edge.", "The shift exceeds the gap that it corrects, so the strength of the absorption near the edge is uncertain. Where that absorption is strong, the index is uncertain too, even at long wavelengths. In a magnet one shift for all transitions is crude, and those within an ion's own shell, which colour many such crystals, are missing.", "HSE06 can hold up moments and open a false gap in a compound of a 4d or 5d metal that is really a metal, as many ruthenates and molybdates are.", "The remaining notes are on the crystal's structure and ground state.", "The crystal's relaxation began in space group P-3m1 with 14 atoms in the primitive cell, and didn't keep that symmetry.", "The magnetic order is undecided, since the lowest states are too close to rank with confidence.", "Without a U, the gap in r²SCAN of a compound with moments on an open d shell can be several times too narrow."]}, "run_times": {"this_property": ["HSE06 single point with band energies (14 atoms, 24 k-points, bands at 2 k-points, spin-polarised): 30 s on 16 vCPUs (Intel Xeon).", "r²SCAN single point with independent-particle optics (14 atoms, 144 k-points, 72-point k-mesh for the optics, 126 bands, k·p interpolation between the k-points, spin-polarised): 57 s on 16 vCPUs (Intel Xeon).", "r²SCAN single point with independent-particle optics (14 atoms, 144 k-points, 1 k-point for the optics, 28 empty bands, spin-polarised): 70 s on 16 vCPUs (Intel Xeon).", "Together these used 42 vCPU-minutes."]}}